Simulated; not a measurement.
{"material": "Ru(0001) on Hf-ended SrHfO₃(010) (orthorhombic perovskite structure)", "family": "metal films on oxides and halides", "design": {"metal": "Ru(0001)", "substrate": "SrHfO3(010):Hf"}, "interface": "Ru(0001) on Hf-ended SrHfO₃(010) (orthorhombic perovskite structure)", "metal_structure": "hcp", "model": "A clean film on a clean face, at 0 K. It is strained to a common cell with at least six of its atoms to a layer, and never to a smaller one or a multiple of that, even where the two lattices match, so it usually meets the face at many different sites. The work of adhesion is the work to part them, or twice the metal's surface energy if that is less. The contact angle follows from it by the Young–Dupré equation.", "method": "r²SCAN+rVV10 with PAW at 450 eV, in the DFT code. The learned potential PET-MAD searched for the face's reconstruction and the film's placing, and DFT relaxed the lowest that it found, with the ceramic's lower half held and the film's outer layers rigid. There is no dipole correction. Each material's crystal and surface energy, and an insulator's band edges, were calculated once beforehand, and aren't among this design's timed runs.", "check_against_measurements": {"summary": "The work of adhesion was compared with published wetting, mostly read at second hand (Harding 1970, Ogino 1973, Li 1992, Gladkikh 2015, and others). Nearly all is of liquid drops, whose works were divided by 0.78, the median ratio of the liquids' measured tensions to the calculated surface energies. On 46 pairs, changes were 0.73 J/m² off, against 0.84 for predicting none, but changes of substrate alone were no better than predicting none, and Fe, Co and Ni on silica came out about 1 J/m² too low. So the least change is supported only for a change of metal. A single contact angle, fitted to all pairs, does better, at 0.60. Pairs that reacted in the laboratory were left out, though some are allowed here, such as Ti on MgO. The angle was not scored, and the height and the barrier are unchecked. Three pairs that were found later, on Y₂O₃ and BaTiO₃, were missed by 0.4 to 0.6 J/m², and leave those figures nearly as they are. Only 16 of the listed crystals were compared, so the rest are unchecked, as are films of Sb, Bi and compounds.", "properties": {"work of adhesion": {"bar": "missed, with an error in a change of 0.73 J/m² where at most 0.45 was allowed, and 73% of signs right where 80% were needed", "least_change_taken_as_resolved": "0.8 J/m²"}}, "failed": {"a work of adhesion's change between two substrates": "an error in a change of 0.68 J/m², against a bar of 0.45 and 0.60 for predicting no change"}}, "known_limit": "The work to part is the strained film's, while the metal's surface energy is the unstrained one. The contact angle, the cap on the work of adhesion and any interface energy therefore mix the two, and may be biased where the strain changes the film's area by over 5%, as it does in this cell. The size of that bias wasn't calculated.", "warnings": ["This face's ending names its highest atoms, or an ionic crystal's highest cation, which needn't make up its whole outer plane."], "work_of_adhesion_J_per_m2": 1.68, "work_to_part_J_per_m2": 1.68, "work_to_part_before_sides_relax_J_per_m2": 2.21, "work_to_part_by_PET_MAD_J_per_m2": 1.03, "contact_angle_degrees": 119, "metal_surface_energy_J_per_m2": 3.24, "ceramic_surface_energy_mean_of_both_faces_J_per_m2": 1.52, "first_layer_above_highest_ceramic_atom_angstrom": 2.09, "first_layer_to_nearest_ceramic_atom": {"Ru–Sr": {"least_angstrom": 4.47, "mean_angstrom": 4.72}, "Ru–O": {"least_angstrom": 2.17, "mean_angstrom": 2.67}, "Ru–Hf": {"least_angstrom": 2.7, "mean_angstrom": 3.01}}, "in_the_top_angstrom_of_a_cell_of_the_bare_face": "4 O and 2 Hf", "area_angstrom2": 99.8, "film_principal_strains": [0.0483, 0.0084], "angle_as_laid_between_film_shortest_in_plane_bond_and_face_shortest_repeat_degrees": 15.9, "k_mesh": [3, 2, 1], "electron_barrier_with_HSE06_edges_eV": 2.55, "ceramic_HSE06_gap_on_its_mesh_eV": 5.88, "barrier_range_over_the_middle_atoms_eV": 0.62, "barrier_definition": "The bulk's HSE06 conduction edge, lined up on the electrostatic potential at the slab's middle atoms, less the slab's r²SCAN+rVV10 Fermi level. The range is the span of those atoms' line-ups. That span is between single sites of a thin, relaxed slab, and isn't the mean's error. In 173 test designs the innermost atoms alone moved the mean by at most about 0.25 eV.", "bulk_HSE06_and_r2SCAN_edges_seconds_on_16_CPUs": 79, "crystals": ["SrHfO₃ is indexed in Pnma, with a = 5.781 Å, b = 8.139 Å, c = 5.754 Å, as DFT relaxed it. It started from the Materials Project's entry mp-3378, which PET-MAD relaxed first."], "structure_relaxed_by_PET_MAD": {"cell_angstrom": [[5.754, 5.781, 0.0], [-11.507, 5.781, 0.0], [0.0, 0.0, 25.874]], "elements": ["Sr", "Sr", "Sr", "Sr", "Sr", "Sr", "O", "O", "O", "O", "O", "O", "O", "O", "O", "O", "O", "O", "Hf", "Hf", "Hf", "Hf", "Hf", "Hf", "O", "O", "O", "O", "O", "O", "Sr", "Sr", "Sr", "Sr", "Sr", "Sr", "O", "O", "O", "O", "O", "O", "O", "O", "O", "O", "O", "O", "Hf", "Hf", "Hf", "Hf", "Hf", "Hf", "O", "O", "O", "O", "O", "O", "Ru", "Ru", "Ru", "Ru", "Ru", "Ru", "Ru", "Ru", "Ru", "Ru", "Ru", "Ru", "Ru", "Ru", "Ru", "Ru", "Ru", "Ru", "Ru", "Ru", "Ru", "Ru", "Ru", "Ru", "Ru", "Ru", "Ru", "Ru", "Ru", "Ru", "Ru", "Ru", "Ru", "Ru", "Ru", "Ru", "Ru", "Ru", "Ru", "Ru", "Ru", "Ru", "Ru", "Ru", "Ru", "Ru", "Ru", "Ru", "Ru", "Ru", "Ru", "Ru", "Ru", "Ru", "Ru", "Ru", "Ru", "Ru", "Ru", "Ru"], "positions_angstrom": [[-5.853, 11.34, 5.641], [-0.099, 5.559, 5.641], [-5.853, 5.559, 5.641], [-2.777, 8.449, 5.642], [-8.531, 8.449, 5.642], [-2.777, 2.668, 5.642], [-0.382, 8.822, 5.5], [-6.136, 8.822, 5.5], [-0.382, 3.041, 5.5], [-2.494, 5.931, 5.5], [-8.248, 5.931, 5.5], [3.26, 5.931, 5.5], [-4.088, 9.878, 7.228], [1.665, 4.096, 7.228], [-4.088, 4.096, 7.228], [-4.542, 6.987, 7.228], [-10.296, 6.987, 7.228], [1.212, 6.987, 7.228], [-2.884, 5.756, 7.483], [-8.638, 5.756, 7.483], [2.87, 5.756, 7.483], [-5.747, 8.646, 7.483], [0.007, 2.865, 7.483], [0.007, 8.646, 7.483], [-7.004, 4.524, 7.822], [-7.004, 10.305, 7.822], [-1.251, 4.524, 7.822], [-1.626, 7.414, 7.822], [-7.38, 7.414, 7.822], [-1.626, 1.633, 7.822], [-2.86, 8.771, 9.675], [2.925, 3.023, 9.586], [-2.852, 3.019, 9.585], [-0.018, 5.895, 9.563], [-5.824, 5.894, 9.581], [0.024, 0.137, 9.618], [-8.961, 5.673, 9.613], [2.436, 5.724, 9.554], [-3.36, 5.685, 9.602], [-5.306, 8.557, 9.57], [0.444, 2.858, 9.566], [-5.387, 2.914, 9.616], [-1.466, 7.231, 11.143], [-7.227, 7.265, 11.141], [-1.527, 1.571, 11.126], [-7.274, 4.274, 11.668], [4.423, 4.418, 10.999], [-1.351, 4.45, 11.123], [-5.793, 8.732, 11.562], [-0.017, 2.964, 11.536], [-5.758, 2.8, 11.617], [-2.846, 5.816, 11.572], [-8.656, 5.853, 11.63], [2.968, 5.771, 11.515], [-4.193, 7.394, 11.888], [1.22, 1.365, 11.921], [1.308, 6.954, 11.858], [-4.418, 10.249, 11.86], [1.779, 4.053, 11.868], [-4.271, 4.204, 11.994], [-7.149, 11.471, 14.11], [-5.097, 13.238, 13.986], [-7.876, 14.207, 14.076], [-10.501, 15.107, 14.075], [-13.226, 15.745, 13.915], [-16.007, 16.377, 13.979], [-3.402, 15.428, 13.959], [-6.066, 16.19, 14.1], [-8.616, 16.864, 14.258], [-11.408, 17.703, 14.123], [-13.987, 18.515, 14.166], [-9.924, 12.39, 13.978], [-6.813, 18.808, 14.081], [-9.517, 19.465, 13.988], [-12.247, 20.377, 14.236], [-5.566, 11.838, 16.102], [-3.72, 13.857, 16.097], [-6.337, 14.522, 16.079], [-9.02, 15.274, 16.181], [-11.763, 16.104, 16.087], [-14.429, 16.833, 16.056], [-1.851, 15.768, 16.143], [-4.451, 16.514, 16.059], [-7.093, 17.282, 16.186], [-9.841, 18.076, 16.147], [-12.475, 18.76, 16.195], [-8.307, 12.641, 16.08], [-10.971, 13.443, 16.09], [-13.686, 14.212, 16.047], [-10.535, 20.718, 16.102], [-7.145, 11.492, 18.246], [-5.227, 13.419, 18.246], [-7.912, 14.19, 18.246], [-10.597, 14.96, 18.246], [-13.282, 15.731, 18.246], [-15.968, 16.502, 18.246], [-3.309, 15.346, 18.246], [-5.994, 16.117, 18.246], [-8.679, 16.888, 18.246], [-11.364, 17.658, 18.246], [-14.05, 18.429, 18.246], [-9.83, 12.263, 18.246], [-6.762, 18.814, 18.246], [-9.447, 19.585, 18.246], [-12.132, 20.356, 18.246], [-5.611, 11.877, 20.374], [-3.693, 13.804, 20.374], [-6.378, 14.575, 20.374], [-9.063, 15.346, 20.374], [-11.748, 16.117, 20.374], [-14.433, 16.888, 20.374], [-1.775, 15.731, 20.374], [-4.46, 16.502, 20.374], [-7.145, 17.273, 20.374], [-9.83, 18.044, 20.374], [-12.515, 18.814, 20.374], [-8.296, 12.648, 20.374], [-10.981, 13.419, 20.374], [-13.666, 14.19, 20.374], [-10.597, 20.742, 20.374]]}, "structure_relaxed_by_DFT": {"cell_angstrom": [[5.754, 5.781, 0.0], [-11.507, 5.781, 0.0], [0.0, 0.0, 25.874]], "elements": ["Sr", "Sr", "Sr", "Sr", "Sr", "Sr", "O", "O", "O", "O", "O", "O", "O", "O", "O", "O", "O", "O", "Hf", "Hf", "Hf", "Hf", "Hf", "Hf", "O", "O", "O", "O", "O", "O", "Sr", "Sr", "Sr", "Sr", "Sr", "Sr", "O", "O", "O", "O", "O", "O", "O", "O", "O", "O", "O", "O", "Hf", "Hf", "Hf", "Hf", "Hf", "Hf", "O", "O", "O", "O", "O", "O", "Ru", "Ru", "Ru", "Ru", "Ru", "Ru", "Ru", "Ru", "Ru", "Ru", "Ru", "Ru", "Ru", "Ru", "Ru", "Ru", "Ru", "Ru", "Ru", "Ru", "Ru", "Ru", "Ru", "Ru", "Ru", "Ru", "Ru", "Ru", "Ru", "Ru", "Ru", "Ru", "Ru", "Ru", "Ru", "Ru", "Ru", "Ru", "Ru", "Ru", "Ru", "Ru", "Ru", "Ru", "Ru", "Ru", "Ru", "Ru", "Ru", "Ru", "Ru", "Ru", "Ru", "Ru", "Ru", "Ru", "Ru", "Ru", "Ru", "Ru"], "positions_angstrom": [[-5.853, 11.34, 5.641], [-0.099, 5.559, 5.641], [-5.853, 5.559, 5.641], [-2.777, 8.449, 5.642], [-8.531, 8.449, 5.642], [-2.777, 2.668, 5.642], [-0.382, 8.822, 5.5], [-6.136, 8.822, 5.5], [-0.382, 3.041, 5.5], [-2.494, 5.931, 5.5], [-8.248, 5.931, 5.5], [3.26, 5.931, 5.5], [-4.088, 9.878, 7.228], [1.665, 4.096, 7.228], [-4.088, 4.096, 7.228], [-4.542, 6.987, 7.228], [-10.296, 6.987, 7.228], [1.212, 6.987, 7.228], [-2.884, 5.756, 7.483], [-8.638, 5.756, 7.483], [2.87, 5.756, 7.483], [-5.747, 8.646, 7.483], [0.007, 2.865, 7.483], [0.007, 8.646, 7.483], [-7.004, 4.524, 7.822], [-7.004, 10.305, 7.822], [-1.251, 4.524, 7.822], [-1.626, 7.414, 7.822], [-7.38, 7.414, 7.822], [-1.626, 1.633, 7.822], [-2.86, 8.774, 9.67], [2.911, 3.026, 9.556], [-2.861, 3.012, 9.577], [-0.022, 5.92, 9.564], [-5.827, 5.9, 9.582], [0.013, 0.131, 9.593], [-8.987, 5.662, 9.589], [2.417, 5.733, 9.542], [-3.359, 5.72, 9.582], [-5.292, 8.568, 9.558], [0.446, 2.835, 9.553], [-5.393, 2.908, 9.606], [-1.467, 7.25, 11.244], [-7.261, 7.281, 11.099], [-1.535, 1.572, 11.148], [-7.254, 4.31, 11.616], [4.401, 4.422, 10.966], [-1.35, 4.452, 11.082], [-5.825, 8.732, 11.544], [-0.032, 2.958, 11.509], [-5.742, 2.837, 11.604], [-2.849, 5.809, 11.549], [-8.668, 5.856, 11.588], [2.954, 5.766, 11.504], [-4.259, 7.338, 11.889], [1.241, 1.378, 11.892], [1.32, 6.989, 11.821], [-4.41, 10.229, 11.828], [1.713, 4.093, 11.865], [-4.248, 4.219, 11.941], [-7.127, 11.455, 14.062], [-5.084, 13.254, 13.973], [-7.885, 14.214, 14.038], [-10.504, 15.097, 14.057], [-13.229, 15.761, 13.903], [-15.997, 16.388, 13.964], [-3.388, 15.429, 13.937], [-6.033, 16.22, 14.05], [-8.607, 16.846, 14.195], [-11.349, 17.688, 14.076], [-13.951, 18.541, 14.099], [-9.904, 12.378, 13.965], [-6.812, 18.802, 14.033], [-9.492, 19.488, 13.974], [-12.22, 20.386, 14.188], [-5.567, 11.851, 16.063], [-3.683, 13.829, 16.06], [-6.323, 14.55, 16.021], [-9.007, 15.296, 16.135], [-11.746, 16.112, 16.035], [-14.411, 16.866, 16.031], [-1.813, 15.77, 16.092], [-4.434, 16.516, 16.033], [-7.097, 17.29, 16.107], [-9.809, 18.056, 16.089], [-12.468, 18.781, 16.12], [-8.276, 12.645, 16.04], [-10.966, 13.441, 16.058], [-13.658, 14.215, 16.008], [-10.544, 20.731, 16.075], [-7.129, 11.5, 18.148], [-5.211, 13.427, 18.148], [-7.896, 14.198, 18.148], [-10.581, 14.969, 18.148], [-13.266, 15.74, 18.148], [-15.951, 16.511, 18.148], [-3.293, 15.354, 18.148], [-5.978, 16.125, 18.148], [-8.663, 16.896, 18.148], [-11.348, 17.667, 18.148], [-14.033, 18.438, 18.148], [-9.814, 12.271, 18.148], [-6.745, 18.823, 18.148], [-9.43, 19.594, 18.148], [-12.115, 20.365, 18.148], [-5.594, 11.886, 20.276], [-3.676, 13.813, 20.276], [-6.362, 14.584, 20.276], [-9.047, 15.354, 20.276], [-11.732, 16.125, 20.276], [-14.417, 16.896, 20.276], [-1.759, 15.74, 20.276], [-4.444, 16.511, 20.276], [-7.129, 17.282, 20.276], [-9.814, 18.052, 20.276], [-12.499, 18.823, 20.276], [-8.28, 12.657, 20.276], [-10.964, 13.428, 20.276], [-13.65, 14.198, 20.276], [-10.581, 20.75, 20.276]]}, "run_times": ["search of a film's placings with PET-MAD (120 atoms): 88 s on 16 vCPUs (AMD EPYC).", "r²SCAN+rVV10 relaxation of a slab, 5 runs (60 to 120 atoms): 57 to 254 s each on 16 vCPUs (AMD EPYC, Intel Xeon).", "r²SCAN+rVV10 levels of a slab (120 atoms): 238 s on 16 vCPUs (Intel Xeon)."]}